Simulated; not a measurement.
{"formula": "Ti2Ni2Sn", "space_group": "P4/mbm", "property": "Bader charges", "method": {"name": "r²SCAN, with Bader's analysis of the density", "program": "our DFT code", "known_error": "In our tests on over 100 crystals, our DFT code's and VASP's mean charges of an element differed by 0.01 e in the median, and by about 0.3 e at most, in perchlorates, where our DFT code's match a calculation with all the electrons."}, "notes": ["A Bader charge is not an oxidation state: in a salt it's usually smaller, and in an alloy it also counts how the atoms share the space.", "Our own script averages the atoms' charges, and gives any maximum of the density on a bond between two like atoms of a non-metal or metalloid to those atoms.", "Electrons between the atoms, as in an electride, count as an atom's unless the density has a maximum there.", "The values leave out spin–orbit coupling."], "values": {"mean_charges_e": {"Ti": 1.37, "Ni": -1.16, "Sn": -0.43}, "mean_basin_volumes_Å3": {"Ti": 10.2, "Ni": 15.9, "Sn": 21.5}}, "structure": {"cell": {"a": 6.84, "c": 3.149}, "sites": [["Ti", "4g", 0.1654, 0.6654, 0], ["Ni", "4h", 0.374, 0.874, 0.5], ["Sn", "2b", 0, 0, 0.5]], "relaxed_in": "r²SCAN", "starting_structure": "a calculated one from the Alexandria database"}, "ground_state": {"method": "r²SCAN", "program": "our DFT code", "energy_above_hull_meV_per_atom": 43, "magnetic_order": "none"}, "notes_on_the_results": {"notes": ["The remaining notes are on the crystal's structure and ground state.", "Another structure of this formula, one built by analogy in space group P4_2/mnm, lies 30 meV per atom below the crystal."]}, "run_times": {"this_property": ["Our DFT code, r²SCAN single point with Bader charges (10 atoms, 550 k-points): 42 s on 4 vCPUs (Intel Xeon)."]}}